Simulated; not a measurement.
{"formula": "Er2S3", "space_group": "P2_1/m", "property": "refractive index and optical absorption", "method": {"name": "r²SCAN by independent particles, moved to HSE06's gap, without excitons, local fields, phonons or spin–orbit coupling", "program": "our DFT code", "known_error": "We have no test with 4f electrons held in the core, and in our tests on 54 other crystals with direct gaps over 1.2 eV, it missed the refractive index measured below the gap by 3% on average."}, "notes": ["The 4f electrons of Er are held in the core, so every transition from or to them is missing, and the real crystal can absorb light below these onsets.", "The onsets share the error of HSE06's gap. In our tests on six semiconductors with 4f electrons in the core, HSE06's gap was narrower than the measured one, mostly an edge of absorption, by 0.35 eV on average and by up to 0.6.", "The remaining notes are on the crystal's structure and ground state.", "Er is calculated as trivalent, with its 4f electrons held in the core, so their moment and levels are left out. Its PAW file is pslibrary's, regenerated with an added f projector that was set by agreement with VASP.", "The gap in r²SCAN is typically 20 to 30% too narrow, by our tests."], "caution": "Some of these results are doubtful; see the notes after them.", "values": {"refractive_index_at_long_wavelengths": 2.5, "electronic_permittivity": 6.26, "refractive_index_at_589_nm": 2.66, "refractive_index_at_589_nm_by_polarisation": {"along a": 2.64, "along b": 2.67, "perpendicular to the ab plane": 2.68}, "birefringence_at_long_wavelengths": 0.028, "birefringence_at_589_nm": 0.037, "abbe_number": null, "onset_of_direct_absorption_at_1_per_μm_eV": 2.57, "onset_above_band_gap_eV": 0.61, "onset_of_direct_absorption_at_10_per_μm_eV": 3.73, "direct_absorption_at_589_nm_per_μm": 0.02, "efficiency_of_an_ideal_solar_cell_0.5_μm_thick_by_direct_absorption_percent": 8.9}, "structure": {"cell": {"a": 10.905, "b": 3.892, "c": 11.163, "beta": 108.82}, "sites": [["Er", "2e", 0.0439, 0.25, 0.1902], ["Er", "2e", 0.161, 0.25, 0.5836], ["Er", "2e", 0.4324, 0.25, 0.3317], ["Er", "2e", 0.6825, 0.25, 0.0032], ["S", "2e", 0.1104, 0.25, 0.9625], ["S", "2e", 0.3979, 0.25, 0.5634], ["S", "2e", 0.4772, 0.25, 0.1132], ["S", "2e", 0.7456, 0.25, 0.7768], ["S", "2e", 0.8088, 0.25, 0.2507], ["S", "2e", 0.9187, 0.25, 0.5983]], "relaxed_in": "r²SCAN", "starting_structure": "a calculated one from the Materials Project"}, "ground_state": {"method": "r²SCAN", "program": "our DFT code", "energy_above_hull_meV_per_atom": 17, "magnetic_order_without_4f_moments": "none"}, "notes_on_the_results": {"notes": ["Every transition is moved up by 0.48 eV, which makes the least direct gap 1.96 eV, as in HSE06. That is also its band gap.", "The transition across r²SCAN's least direct gap, at Γ, is forbidden or nearly so: its Kane energy 2|p|²/m is under 0.01 eV. The first transition at that point whose mean Kane energy is 1 eV or more lies 1.47 eV higher.", "Direct absorption that is under 1 per μm, but can still matter in a thick piece, begins at the least direct gap of 1.96 eV.", "Some polarisation reaches 1 per μm at 2.47 eV, and at 2.66 eV all of them do, a spread of 0.19 eV. The first polarisation lies at 14° from c and the last along b, 90° apart.", "Up to 9 eV, the mean ε₂, smoothed by 0.1 eV, has a peak of 9.0 at 6.2 eV.", "Light of 589 nm lies above the direct gap, so the index there is the real part of a complex one, which we haven't tested and which can change fast with the wavelength. The mean index rises by 0.1631 from 656 to 486 nm, for an Abbe number of 10.2, which doesn't count, since the crystal absorbs at or near those wavelengths.", "Sunlight (AM1.5G) offers 15.6 mA/cm² above the band gap of 1.96 eV, of which a film 500 nm thick on a mirror, with no reflection at its front, absorbs 5.9. With only the radiative loss of a perfect absorber with that gap, a film's efficiency would be 8.9%.", "The remaining notes are on the crystal's structure and ground state.", "The crystal lies 17 meV per atom above another structure of this formula, one built by analogy with a form of Tm₂S₃, in space group Ia-3."]}, "run_times": {"this_property": ["Our DFT code, HSE06 single point with band energies (20 atoms, 48 k-points, bands at 2 k-points): 4.9 min on 32 vCPUs (AMD EPYC).", "Our DFT code, r²SCAN single point with independent-particle optics (20 atoms, 48 k-points, 204 bands, k·p interpolation between the k-points): 2.3 min on 4 vCPUs (AMD EPYC).", "Our DFT code, r²SCAN single point with independent-particle optics (20 atoms, 48 k-points, 1 k-point for the optics, 69 empty bands): 35 s on 4 vCPUs (AMD EPYC).", "Together these used 2.8 vCPU-hours."]}}